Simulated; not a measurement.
{"film": "amorphous InGaZnO₄ (cooled at 270 K/ps)", "defect": "one added H", "method": "Plane-wave PAW DFT in VASP 6.6.1, with the potentials In_d, Ga_d_GW, Zn, O and H, at 450 eV, in a periodic amorphous cell of about 72 metal atoms, made self-consistent at the one k-point (¼, ¼, ¼). Each run begins with a rough one in PBEsol, which in a charged cell gives a BRMIX warning, as it starts from neutral atoms. Every run is a single point at a structure that r²SCAN relaxed in our DFT code, in a cell that a learned potential had quenched. A defect's structure is a minimum from a search about one site. It needn't be the lowest there, nor its charge the stable one. The cell has one defect for about 100 O, and a uniform background cancels any charge. Its O are matched to the perfect film's by the least movement, which also names any vacant site, and a distance from the defect is from the nearest of that site and its H. The O K edge is the absorption of X-rays by one O's 1s electron, in the dipole approximation, as the mean of three polarisations. The cell is made self-consistent, without spin, with a whole 1s electron or half of one taken from that O and from the cell, in the meta-GGA r²SCAN or LAK. With that density held, the empty levels are found at four special k-points. A line's energy is its level, plus the cost in total energy of the whole hole in the same functional, plus one constant for each method, which puts crystalline ZnO's highest peak at 537.6 eV, the median of seven published spectra, which span 1.1 eV. Lines are Gaussians, 1 eV wide at half height, and there are no vibrations or excitations of a second electron. Everything is for 528 to 548 eV. The edge is where the cross-section first reaches 0.25 Mb, the mean energy is weighted by it, and a peak is a maximum that stands out by 3% of the highest. An initial-state shift is the depth of r²SCAN's 1s level with no hole, less the mean in the perfect cell. For that, the levels of the half of the atoms that lie furthest from the defect are aligned with the perfect cell's. The O is the hydroxyl's, or at a vacancy the one within 4 Å whose level the vacancy changes most, up or down. It's compared with the O at the same site of the perfect film. A film's spectrum would be the mean over all its O. The initial-state shifts aren't corrected for the charged defect's periodic images or background. In, Ga and Zn count as bonded to O within 2.65, 2.35 and 2.5 Å, and to H within 2.45, 2.2 and 2.25, and H to O within 1.3.", "film's_making": "The film is modelled by 8 cubic, periodic and stoichiometric cells of 168 atoms, with no surface and no hydrogen of their own. A learned potential cooled each from a melt, at 270 K/ps from 1,900 to 700 K, at no pressure. r²SCAN relaxed the cells to zero pressure, though a cube keeps a shear stress of about 1 GPa, and aged them: it put a vacancy (neutral, and +2) or a proton at each O, or a hydride beside each metal atom, relaxed, undid that and relaxed again, and kept any form that was over 0.04 eV lower with no O–O or metal–metal bond. A wider search can still find lower ones. A sputtered or ALD film isn't made so, and its structure may differ.", "known_errors": "At three sites in r²SCAN with a whole hole, a 3×3×3 mesh in place of the four k-points changed the cross-section by 1% on average, and moved the edge and peaks by at most 0.1 eV, though a faint peak can come or go. No larger cell was tried, and no second code has repeated a spectrum.", "lab_check": "Six measured peaks of crystalline β-Ga₂O₃, In₂O₃ and Mg(OH)₂ were compared with our nearest ones. On the scale that we had fixed beforehand, from the highest peaks of ZnO and MgO, r²SCAN's with a whole hole were 1.0 eV off on average, or 30% of the peaks' spacing, which misses our bar of 15%. That matched different peaks of MgO, so after seeing the spectra we set the scale here on ZnO alone. On it the miss is 0.5 eV (15%) with a whole hole in either functional, which is no fresh test. Half a hole does as well on the oxides, but gives no separate first peak in the hydroxide. The heights weren't checked, and we found no measured spectrum of a film like these or of a defect.", "series": "O K edges: added H atoms in amorphous InGaZnO₄ (cooled at 270 K/ps)", "cell": {"name": "cell 1, site 146", "atoms_with_no_defect": "In24 Ga24 Zn24 O96", "side_Å": 13.06, "film's_density_g/cm³": 5.75}, "charge": "+1", "hydrogen_is": "a hydroxyl", "atoms_within_4_Å_of_the_defect_or_described_below,_by_their_numbers_in_this_cell,_xyz_in_Å": "H 168: 0.00 0.00 0.00; O 157: 0.18 0.87 -0.41; O 155: -0.60 -1.88 0.75; Zn 62: 2.18 0.96 0.01; Ga 38: -1.14 0.85 -1.91; O 146: 2.24 -1.10 -0.09; Zn 63: -1.16 2.24 0.44; O 92: -1.01 -0.87 -2.30; O 73: -1.44 1.31 2.08; Zn 54: 1.05 -2.71 -0.13; O 148: 2.06 0.93 2.03; O 125: -2.47 1.64 -0.98; Zn 59: -2.76 -0.16 1.52; Zn 53: 0.32 1.02 2.97; In 0: -1.81 -2.54 -0.90; In 4: 2.18 -1.24 2.09; O 143: -3.21 -1.14 -0.13; O 151: 0.37 -1.03 3.25; Ga 43: -1.03 -2.09 2.55; O 153: -0.45 2.05 -3.07; O 111: 0.18 -3.61 -1.55", "O": "atom 157", "is": "a hydroxyl's O", "neighbours_(and_how_many_O_each_metal_has)": "Ga at 2.00 Å (4 O), Zn at 2.04 Å (4 O), Zn at 2.10 Å (4 O); H at 0.983 Å", "from_the_defect_Å": 0.98, "in_the_perfect_film": "Ga at 1.85 Å (4 O), Zn at 1.91 Å (4 O), Zn at 1.97 Å (4 O)", "moved_from_there_Å": 0.53, "initial-state_shift_in_r²SCAN_eV": 1.28, "of_which_the_change_from_the_perfect_film_eV": 1.82, "absorption_in_the_perfect_film": {"cross-section_in_Mb_at_every_0.5_eV_from_528_eV": {"r²SCAN, whole hole": "0.00 0.00 0.00 0.00 0.00 0.02 0.06 0.18 0.36 0.51 0.64 0.70 0.77 0.86 0.96 1.05 0.99 0.83 0.74 0.71 0.67 0.64 0.61 0.53 0.49 0.54 0.55 0.48 0.39 0.37 0.39 0.39 0.36 0.32 0.29 0.27 0.27 0.30 0.33 0.36 0.38", "r²SCAN, half a hole": "0.00 0.00 0.00 0.00 0.02 0.05 0.11 0.21 0.31 0.43 0.52 0.58 0.69 0.80 0.91 1.05 1.09 1.03 1.00 0.97 0.90 0.86 0.76 0.65 0.66 0.73 0.70 0.59 0.54 0.53 0.50 0.46 0.41 0.37 0.33 0.31 0.32 0.35 0.37 0.39 0.42", "LAK, whole hole": "0.00 0.00 0.00 0.00 0.01 0.02 0.09 0.24 0.41 0.53 0.63 0.69 0.78 0.88 0.95 0.99 0.91 0.78 0.70 0.68 0.67 0.64 0.58 0.52 0.50 0.52 0.52 0.44 0.37 0.36 0.38 0.38 0.35 0.30 0.27 0.26 0.27 0.29 0.32 0.35 0.37"}, "peaks_in_eV_(and_Mb)": {"r²SCAN, whole hole": "535.6 (1.05), 540.8 (0.56)", "r²SCAN, half a hole": "535.8 (1.10), 540.6 (0.73)", "LAK, whole hole": "535.4 (0.99), 540.7 (0.53)"}, "edge_eV": {"r²SCAN, whole hole": 531.71, "r²SCAN, half a hole": 531.69, "LAK, whole hole": 531.53}, "mean_energy_eV": {"r²SCAN, whole hole": 538.4, "r²SCAN, half a hole": 538.74, "LAK, whole hole": 538.3}}, "absorption_with_the_defect": {"cross-section_in_Mb_at_every_0.5_eV_from_528_eV": {"r²SCAN, whole hole": "0.00 0.00 0.00 0.00 0.00 0.00 0.00 0.00 0.00 0.01 0.02 0.07 0.17 0.34 0.56 0.86 1.21 1.54 1.66 1.61 1.48 1.16 0.89 0.84 0.82 0.67 0.59 0.56 0.51 0.48 0.48 0.47 0.42 0.38 0.41 0.41 0.36 0.32 0.30 0.29 0.28", "r²SCAN, half a hole": "0.00 0.00 0.00 0.00 0.00 0.00 0.00 0.00 0.00 0.01 0.04 0.08 0.16 0.25 0.37 0.46 0.54 0.78 1.14 1.44 1.48 1.35 1.35 1.46 1.34 1.09 0.99 0.87 0.76 0.72 0.67 0.60 0.55 0.55 0.57 0.52 0.45 0.39 0.37 0.34 0.35", "LAK, whole hole": "0.00 0.00 0.00 0.00 0.00 0.00 0.00 0.00 0.00 0.01 0.02 0.07 0.18 0.35 0.57 0.91 1.29 1.52 1.59 1.63 1.40 1.03 0.82 0.80 0.80 0.68 0.59 0.56 0.51 0.48 0.48 0.46 0.41 0.37 0.40 0.40 0.36 0.33 0.30 0.28 0.27"}, "peaks_in_eV_(and_Mb)": {"r²SCAN, whole hole": "536.9 (1.66)", "r²SCAN, half a hole": "537.8 (1.50), 539.6 (1.46)", "LAK, whole hole": "537.4 (1.64)"}, "edge_eV": {"r²SCAN, whole hole": 534.27, "r²SCAN, half a hole": 534.5, "LAK, whole hole": 534.23}, "mean_energy_eV": {"r²SCAN, whole hole": 539.45, "r²SCAN, half a hole": 540.29, "LAK, whole hole": 539.43}}, "change_from_the_perfect_film_eV": {"edge": {"r²SCAN, whole hole": 2.56, "r²SCAN, half a hole": 2.8, "LAK, whole hole": 2.69}, "mean energy": {"r²SCAN, whole hole": 1.06, "r²SCAN, half a hole": 1.55, "LAK, whole hole": 1.12}}, "run_times": ["r²SCAN ground state, with core levels and field gradients, in VASP, 2 runs (168 to 169 atoms): 793 to 885 s each on 16 vCPUs (AMD EPYC).", "r²SCAN single point with a core hole, and its absorption at that density, in VASP, 2 runs (168 to 169 atoms): 1,625 to 2,723 s each on 16 vCPUs (AMD EPYC, Intel Xeon).", "r²SCAN single point with half a core hole, and its absorption at that density, in VASP, 2 runs (168 to 169 atoms): 1,569 to 3,086 s each on 16 vCPUs (AMD EPYC).", "LAK single point with a core hole, and its absorption at that density, in VASP, 2 runs (168 to 169 atoms): 1,960 to 2,575 s each on 16 vCPUs (AMD EPYC, Intel Xeon).", "LAK ground state, with core levels and field gradients, in VASP, 2 runs (168 to 169 atoms): 670 to 1,327 s each on 16 vCPUs (AMD EPYC, Intel Xeon)."]}